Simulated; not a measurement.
{"formula": "Zn2Sn2As3N", "space_group": "C2", "property": "plasma frequency and Fermi velocity", "method": {"name": "r²SCAN", "program": "The DFT code and BoltzTraP2 26.3.1", "known_error": "In our tests on 28 metals, its plasma frequencies missed the measured ones by 13% in the median and were mostly too high, most of all in the magnets Fe and FeSn, at 1.7 and 2.6 times the measured."}, "caution": "Some of these results are doubtful; see the notes after them.", "structure": {"cell": {"a": 12.356, "b": 5.621, "c": 5.576, "beta": 116.45}, "sites": [["Zn", "4c", 0.1066, 0, 0.8103], ["Sn", "4c", 0.1169, 0.4271, 0.3949], ["As", "2a", 0, 0.7284, 0], ["As", "4c", 0.2488, 0.7098, 0.7829], ["N", "2b", 0, 0.2142, 0.5]], "relaxed_in": "r²SCAN", "starting_structure": "a calculated one from the Open Quantum Materials Database"}, "values": {"plasma_frequency_eV": null, "rms_fermi_velocity_1e5_m_per_s": null, "resistivity_times_mean_free_path_1e-16_ohm_m2": null}, "ground_state": {"method": "r²SCAN", "program": "dft", "energy_above_hull_meV_per_atom": 92, "magnetic_order": "none"}, "notes_on_the_results": {"notes": ["The sums over the Fermi surface are at 300 K, without spin–orbit coupling. The plasma frequency is Drude's, unscreened. All electrons are taken to have one mean free path λ, which isn't calculated. Correlations that make electrons heavier are left out. The figures below failed a check, so they are only a guide, and aren't given as values.", "The plasma frequency is 0.24 eV at 13° from a, 0.15 along b and 0.11 at 13° from the normal to the ab plane, with a root mean square of 0.18. The root-mean-square velocity is 4.59 × 10⁵ m/s. On their own k-mesh, these sums have 0.001 states per eV and atom at the Fermi level.", "The resistivity times λ is 4800 × 10⁻¹⁶ Ω m² at 14° from a, 12000 along b and 21000 at 14° from the normal to the ab plane, with a harmonic mean of 8800. A product of over 999 isn't given as a value, since it is only rough, and the k-mesh's noise can make it far too low.", "With under 0.02 states per eV and atom at the Fermi level the sums are unsure, since the k-meshes may miss or misjudge such small pockets of carriers. The valence and conduction bands overlap by next to nothing, if at all, so the number of carriers depends strongly on the temperature.", "These figures aren't quite converged: between the two densest k-meshes that were used, the lowest, the middle and the highest plasma frequency differ by 0.01, 0.01 and 0.01 eV, and their root mean square by 4%.", "A plasma frequency under 0.2 eV may be mostly the k-mesh's noise.", "A check of the slopes at some points suggests that the interpolation makes the plasma frequency about 3% too low.", "The remaining notes are on the crystal's structure and ground state.", "The ground state's bands, in r²SCAN, touch or overlap only slightly, and that functional can close a real gap."]}, "run_times": {"this_property": ["r²SCAN single point with band energies, 18 runs (8 atoms, 245 k-points): from 11 s (bands at 121 k-points) to 93 s (bands at 2,726 k-points) on 16 vCPUs (AMD EPYC), summing to 15 min.", "BoltzTraP2, band interpolation and Boltzmann transport, 4 runs (8 atoms, 4 bands): from 3 s (121 irreducible k-points) to 29 s (2,414 irreducible k-points) on 4 vCPUs (Intel Xeon), summing to 40 s.", "BoltzTraP2, band interpolation and Boltzmann transport, 2 runs (8 atoms, 4 bands): 1.7 min (7,082 irreducible k-points) and 20 min (16,358 irreducible k-points) on 32 vCPUs (Intel Xeon).", "Together these used 15 vCPU-hours."]}}